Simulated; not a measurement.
{"fragment": "RuF2", "formula": "RuF2", "face": "RuAl(110)", "about": "Part of a network of reactions for the thermal atomic layer deposition of RuAl on itself. The slab was cut from the crystal at rev-vdW-DF2's lattice (a = 2.993 Å), and is 6.3 Å thick, with its lowest 50% of atoms held and Al and Ru outermost. In rev-vdW-DF2 its surface energy is 42% above that of the lowest face that was tried, (100), at chemical potentials midway between those of the film's equilibria with its two neighbouring solids. In rev-vdW-DF2's tests of this slab with Cl, CO and an adatom, a finer k-mesh than the energies' moved an energy of adsorption by up to 0.007 eV (0.4%), a wider cell (where the site was the same) by 0.01 eV (0.6%), and more held layers by 0.05 eV (2.7%), where the percentages are of those energies' mean size. The clean slab has no moment in rev-vdW-DF2, but r²SCAN+rVV10 has a magnetic state that is 1 meV an atom lower, which isn't used.", "method": "Plane-wave PAW DFT. rev-vdW-DF2 made the structures and vibrations, from starts that learned potentials proposed, and r²SCAN+rVV10, optB88-vdW and RPBE are single points on those structures. optB88-vdW is close kin to rev-vdW-DF2, so their agreement shows little, and RPBE has no dispersion, so it binds large fragments too weakly. A star marks what is adsorbed. Each fragment is alone in its cell on a clean face, where a film that grows is crowded and rough. Energies are electronic, with no zero-point energy unless they say so. The slab is Al32Ru32, with its lowest 32 atoms held, in a cell of 1.01 nm² by 22.5 Å, with a dipole correction. Its k-mesh is 2×2 shifted for structures and 3×3 for energies, which are extrapolated from a Gaussian smearing of 0.2 eV. Each energy had a search for lower electronic states. rev-vdW-DF2's also tested for a magnet, and the other methods have spin only where it found one. Free molecules and solids were relaxed in rev-vdW-DF2 too, in cells and meshes of their own, and each method has one cutoff for them and the slab. Atoms count as bonded within 1.22 times the sum of their covalent radii plus 0.1 Å, and hollows of different stacking aren't told apart. Wavenumbers are with the slab held still, so by the reduced mass the stretch of a bond to one of its atoms is too low, by up to about half where that atom is much the lighter.", "search": "The learned potential PET-MAD relaxed 112 starts, which were made by docking it at random sites. It then tried 64 changes to the lowest. Another learned potential relaxed 144 more starts. DFT relaxed 3 of the proposed structures.", "known_errors": ["Against 9 binding energies of H, O and small molecules on Ru, Rh and Ir, derived from measurements, the mean absolute error was 0.33 eV (29% of the mean size) in rev-vdW-DF2, 0.49 (43%) in r²SCAN+rVV10, 0.33 (29%) in optB88-vdW and 0.29 (25%) in RPBE. In rev-vdW-DF2, all of them were too strong. RPBE's error is mostly that of NH₃ and two alkanes, which it binds too weakly or not at all. In rev-vdW-DF2, 7 differences between them of over 0.2 eV (0.61 on average) were 25% off, and 100% had the right sign. So rev-vdW-DF2 missed our pass mark (0.2 eV and 25%, with differences under 50% off and 85% right in sign). Trends between faces are barely tested. No measured case had a halogen, a precursor or a large ligand, or was on Mo or a compound.", "In all 26 whole reactions that were checked against tabulated enthalpies (of metal halides, carbonyls and RuO₄), all four methods put the way from the gaseous precursor to the film too far uphill, by a mean 1.6 to 1.9 eV a molecule (47% to 57% of the mean size). Their spread doesn't show this error, and how it's shared among the steps is unknown.", "A random 75 early fragments were searched again, about three times as hard and from another seed. In rev-vdW-DF2 that found a state over 0.1 eV lower (3% of a mean formation energy) in 6 of them, by at most 0.8 eV. The larger ones among them had had about 50 to 65 starts on PET-MAD, where later ones have 112."], "first_starts_that_became_something_else_on_PET-MAD": {"RuF* + F*": 38, "Ru* + 2 F*": 9}, "formation_energy_eV": {"reaction": "Ru(solid) + 2 HF(g) → RuF2* + H2(g)", "rev-vdW-DF2": -0.31, "r²SCAN+rVV10": -0.47, "optB88-vdW": -0.58, "RPBE": 0.17, "range": "0.75 eV, 196% of their mean size (0.27 eV without RPBE)", "signs": "differ, but only by RPBE's"}, "in_rev-vdW-DF2": {"bonded": "Ru to 2 Al and 2 Ru; F to 1 Al (×2)", "bonds_to_the_slab_Å": {"Ru1–Ru(s)": [2.38, 2.38], "Ru1–Al(s)": [2.82, 2.82], "F2–Al(s)": [1.86], "F3–Al(s)": [1.86]}, "own_bonds_Å": {"Ru1–F2": 2.04, "Ru1–F3": 2.04}, "bader_charge_e": -1.21, "bader_charges_e": {"Ru1": 0.4, "F2": -0.8, "F3": -0.8}, "work_function_eV": {"clean": 4.91, "with_it": 4.87}, "d_band_centre_of_the_bonded_atoms_when_clean_eV": -0.83, "largest_move_of_a_slab_atom_Å": 0.25, "poses_and_their_eV_above_it_on_the_structures_mesh": [["Ru to 2 Al and 2 Ru; F to 1 Al (×2)", 0.0], ["Ru to 2 Al and 2 Ru; F to 1 Al (×2)", 0.67]], "structure_Å": "Ru1 0.00 0.00 1.82; F2 -1.66 1.17 2.02; F3 1.66 -1.17 2.02; Al(s) 1.87 -1.32 0.17; Al(s) -1.87 1.32 0.17; Ru(s) 0.87 1.24 -0.02; Ru(s) -0.87 -1.24 -0.02"}, "run_times": ["a search for a fragment's poses with the learned potential PET-MAD (67 atoms): 322 s on 16 vCPUs (Intel Xeon).", "relaxations with a learned potential, and not DFT (67 atoms): 18 s on one shared H100.", "rev-vdW-DF2 relaxation of a slab, 4 runs (64 to 67 atoms): 22 to 91 s each on 16 vCPUs (AMD EPYC).", "rev-vdW-DF2 single point on a slab, with a search for lower electronic states, 3 runs (64 to 67 atoms): 40 to 566 s each on 16 vCPUs (AMD EPYC, Intel Xeon).", "r²SCAN+rVV10 single point on a slab, with a search for lower electronic states, 2 runs (64 to 67 atoms): 60 to 79 s each on 16 vCPUs (AMD EPYC).", "optB88-vdW single point on a slab, with a search for lower electronic states, 2 runs (64 to 67 atoms): 56 to 61 s each on 16 vCPUs (Intel Xeon).", "RPBE single point on a slab, with a search for lower electronic states, 2 runs (64 to 67 atoms): 21 to 22 s each on 16 vCPUs (AMD EPYC, Intel Xeon).", "rev-vdW-DF2 force constants of an adsorbate by finite differences in the DFT code (67 atoms): 151 s on 16 vCPUs (AMD EPYC)."]}